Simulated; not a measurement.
{"formula": "CsCrTe2", "space_group": "R3m", "property": "refractive index and optical absorption", "method": {"name": "r²SCAN+rVV10 by independent particles, moved to HSE06's gap, without excitons, local fields, phonons or spin–orbit coupling", "program": "dft", "known_error": "We have no test on magnets, and in our tests on 54 other crystals with direct gaps over 1.2 eV, it missed the refractive index measured below the gap by 3% on average."}, "notes": ["In a magnet one shift for all transitions is crude, and those within an ion's own shell, which colour many such crystals, are missing.", "Spin–orbit coupling, which is left out, narrows the band gap by an estimated 0.30 eV, and may move the onsets by as much. A solar cell's efficiency could be far from this one.", "HSE06 can open a false gap in a magnetic chalcogenide, pnictide or intermetallic compound of V, Cr, Fe, Co or Ni that is really a metal, or make a real gap far too wide: in one of our tests three times the measured one.", "The onsets share the error of HSE06's gap. In our tests on 44 magnetic insulators of 3d metals, HSE06 missed the measured gap, mostly an edge of absorption, by 0.7 eV on average, and was usually too wide.", "The remaining notes are on the crystal's structure and ground state.", "Without a U, the gap in r²SCAN+rVV10 of a compound with moments on an open d shell can be several times too narrow.", "With spin–orbit coupling a gap in r²SCAN+rVV10 is usually too narrow, so it needn't be nearer the real one than the gap without.", "r²SCAN+rVV10 can choose the wrong magnetic order, or give one to a crystal that really has none."], "caution": "The crystal's structure or ground state is in some doubt; see the notes after the results.", "values": {"refractive_index_at_long_wavelengths": 2.96, "electronic_permittivity": 8.76, "refractive_index_at_589_nm": 3.32, "refractive_index_at_589_nm_by_polarisation": {"across c": 3.29, "along c": 3.48}, "birefringence_at_long_wavelengths": 0.311, "birefringence_at_589_nm": 0.189, "abbe_number": null, "onset_of_direct_absorption_at_1_per_μm_eV": 1.69, "onset_above_band_gap_eV": 0.62, "onset_of_direct_absorption_at_10_per_μm_eV": 1.72, "direct_absorption_at_589_nm_per_μm": 29, "efficiency_of_an_ideal_solar_cell_0.5_μm_thick_by_direct_absorption_percent": 15.9}, "structure": {"cell": {"a": 4.159, "c": 25.749}, "sites": [["Cs", "3a", 0, 0, 0], ["Cr", "3a", 0, 0, 0.1678], ["Te", "3a", 0, 0, 0.5564], ["Te", "3a", 0, 0, 0.7788]], "relaxed_in": "r²SCAN+rVV10", "starting_structure": "a calculated one, made by putting other elements into a structure from the Materials Project or the Crystallography Open Database and relaxing it with the learned potential PET-OMat"}, "ground_state": {"method": "r²SCAN+rVV10", "program": "dft", "energy_above_hull_meV_per_atom": 0, "magnetic_order": "antiferromagnetic", "kind_of_order_is_decided_in_this_method": false}, "notes_on_the_results": {"notes": ["Every transition is moved up by 0.38 eV, which makes the least direct gap 1.69 eV, as in HSE06. The band gap in HSE06 is 1.07 eV, and without phonons nothing is absorbed between the two.", "The transition across r²SCAN+rVV10's least direct gap is allowed: its Kane energy 2|p|²/m is 1.04 eV, as a mean over polarisations (1.6 across c and 0.00 along c).", "The polarisations' onsets lie close together: their spread, from where one reaches 1 per μm to where all do, is 0.05 eV.", "Up to 9 eV, the mean ε₂, smoothed by 0.1 eV, has peaks of 9.1 at 2.1 eV, 8.1 at 3.6 eV, 8.0 at 5.1 eV and 5.9 at 6.3 eV.", "Light of 589 nm lies above the direct gap, so the index there is the real part of a complex one, which we haven't tested and which can change fast with the wavelength. The mean index doesn't rise from 656 nm to 486, where it is 3.73 and 2.77, so it has no Abbe number.", "Sunlight (AM1.5G) offers 44.9 mA/cm² above the band gap of 1.07 eV, of which a film 500 nm thick on a mirror, with no reflection at its front, absorbs 22.8 by direct transitions. With only the radiative loss of a perfect absorber with that gap, a film's efficiency would be 15.9%. With so indirect a gap a real film also absorbs with a phonon's help, as silicon does, and could be far more efficient.", "The remaining notes are on the crystal's structure and ground state.", "The magnetic order is undecided, since the lowest states are too close to rank with confidence.", "The gap depends on the order: in r²SCAN+rVV10 and on the same k-points, another state, with a net moment of 3.0 μB per formula unit, has a gap that is 0.07 eV narrower."]}, "run_times": {"this_property": ["HSE06 single point with band energies, 2 runs (8 atoms, 25 k-points, bands at 6 k-points, spin-polarised): 51 s to 2.8 min each on 16 vCPUs (Intel Xeon).", "PBEsol+U single point, 6 runs (8 atoms, 16 k-points, spin-polarised): 9 to 11 s each on 4 vCPUs (Intel Xeon), summing to 60 s.", "PBEsol+U search for the lowest filling of the orbitals (8 atoms, 16 k-points, spin-polarised, light settings): 6 s on 4 vCPUs (Intel Xeon).", "r²SCAN+rVV10 single point with independent-particle optics (8 atoms, 196 k-points, 110 bands, k·p interpolation between the k-points, spin-polarised): 3.0 min on 4 vCPUs (Intel Xeon).", "r²SCAN+rVV10 single point with independent-particle optics (8 atoms, 196 k-points, 1 k-point for the optics, 24 empty bands, spin-polarised): 2.1 min on 4 vCPUs (Intel Xeon).", "Together these used 83 vCPU-minutes."]}}